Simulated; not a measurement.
{"formula": "NaTa3O8", "space_group": "Ibam", "property": "point defect", "of": {"defect": "interstitial Na"}, "method": {"name": "HSE06 supercell at one k-point, with the atoms held where r²SCAN left them after a search in PBEsol, and corrected for its size", "program": "VASP 6.6.1, with our DFT code for the band gap and the permittivities, and pydefect 0.10.1 for the correction"}, "notes": ["Charges from +1 to −1 were calculated, in a supercell of 96 atoms whose images lie 10.1 Å apart. There, at one mean-value k-point, away from Γ, VASP relaxed six defect structures with PBEsol, and then, with r²SCAN, the best at each charge that the defect held. A relaxation stops, often at its first step in the second functional, once it is predicted to gain under 4 meV more in the first or 8 meV in the second, and that gain is counted. One that runs out of steps may have up to 50 meV left. The size correction (after Kumagai and Oba) uses a static permittivity of 22 to 74 by axis.", "Only its likeliest places were calculated, so a lower one may have been missed. Only the nearest neighbours are listed, so longer bonds may be left out.", "A shallow level's depth isn't the hybrid's own, since the model takes its mass and permittivity from the study in r²SCAN. In such a compound of Ta, HSE06's gap may be too wide as well as too narrow, and the levels' depths err with it.", "The remaining notes are on the crystal's structure and ground state.", "A real form can lie above another if it is made at high pressure or temperature. DFT can also misrank two forms, as r²SCAN puts rutile above anatase, and hcp Co above bcc.", "In a wide-gap oxide of Ti, V, Nb, Ta, Mo or W, the gap in r²SCAN is typically 0 to 15% below the measured edge of absorption, by our tests."], "caution": "Some of these results are doubtful; see the notes after them.", "structure": {"cell": {"a": 7.244, "b": 10.411, "c": 7.024}, "sites": [["Na", "4a", 0, 0, 0.25], ["Ta", "4b", 0.5, 0, 0.25], ["Ta", "8j", 0.2395, 0.2628, 0], ["O", "8j", 0.0112, 0.8272, 0], ["O", "8j", 0.115, 0.4298, 0], ["O", "16k", 0.1947, 0.358, 0.2968]], "relaxed_in": "r²SCAN", "starting_structure": "a measured one from the Crystallography Open Database"}, "values": {"host_band_gap_eV": 4.23, "stable_charges": [1, 0], "transition_levels": [{"charges": "+1/0", "above_valence_band_eV": 4.22, "below_conduction_band_eV": 0.01, "kind": "shallow donor"}]}, "ground_state": {"method": "r²SCAN", "program": "our DFT code", "energy_above_hull_meV_per_atom": 8, "magnetic_order": "none"}, "notes_on_the_results": {"notes": ["VASP then ran HSE06 on two of the defect's structures and on the perfect cell, with the atoms held. Those are the states that were stable in r²SCAN or might become so, and the hybrid hasn't tested any other charge. The valence-band top is the perfect cell's highest level, moved by r²SCAN's step from its k-point to the true top, and the gap of 4.2 eV is HSE06's by our DFT code. These values leave out spin–orbit coupling, which hardly changes the ground state's gap.", "As the Fermi level rises through the gap, the defect's charge goes from +1 to 0. (+1/0) is shallow: no deeper state of its electron was found, and a hydrogen-like model with a calculated band mass of 1.1 free-electron masses binds it by roughly 0.011 eV. No negative state was found to be stable in the gap.", "Counting from the valence-band top, the study from r²SCAN's energies, in the same gap, has (+1/0) shallow, about 0.011 eV from the conduction-band bottom by a hydrogen-like model.", "At a charge of +1, it has 5 O at 2.09 to 2.30 Å.", "In HSE06 some of the charge is in a band at a charge of 0, so that state is left out.", "These further numbers aren't settled. A state at a charge of 0 isn't counted, since some of the charge is in a band. If it is counted, then by HSE06's own states, at +1 and 0, (+1/0) lies 0.02 eV below the conduction-band bottom. The energy of so spread an electron depends on the cell. At its one k-point, the perfect crystal's lowest empty level lies 0.11 eV above the conduction-band bottom, and the electron gains up to 0.12 eV by exchange with itself.", "The remaining notes are on the crystal's structure and ground state.", "The crystal lies 8 meV per atom above another structure of this formula, one built by analogy with a form of LiTa₃O₈, in space group C2/c."], "on_the_method": {"known_error": "This sort of defect wasn't checked systematically, but donors' levels deeper than 0.1 eV were 0.3 eV from measured ones on average, and anion vacancies' 0.5 eV."}}, "run_times": {"this_property": ["Our DFT code, r²SCAN single point (24 atoms, 48 k-points): 17 s on 4 vCPUs (Intel Xeon Platinum 8488C).", "Our DFT code, HSE06 single point with band energies (24 atoms, 3×3×3 k-mesh, bands at 3 k-points): 69 s on 16 vCPUs (Intel Xeon).", "Our DFT code, r²SCAN single point with band energies (24 atoms, 4×4×4 k-mesh, bands at 4 k-points): 18 s on 4 vCPUs (Intel Xeon).", "Our DFT code, r²SCAN DFPT Γ-point phonons, permittivity and Born charges with their ground state (24 atoms, 48 k-points, further k-points of its own for the field's response): 2.7 min on 4 vCPUs (Intel Xeon 6975P-C).", "pydefect, finite-size charge corrections, 10 runs: 2 to 3 s each on 4 vCPUs (AMD EPYC), summing to 27 s.", "Its runs, timed or not, include those on the perfect crystal, and the semilocal search for the defect's structures."]}}